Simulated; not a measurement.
{"formula": "AuSn2Bi", "space_group": "R3m", "property": "Mössbauer parameters", "of": {"nucleus": "197Au"}, "method": {"name": "r²SCAN+rVV10", "program": "dft", "known_error": "Those of linear gold(I) were 11 to 38% too small, and those of square-planar gold(III) up to 1.9 mm/s off, most of all where the measured one is near zero."}, "notes": ["Spin–orbit coupling is left out, which can move the gradients at and beside Au, Sn and Bi. In our tests it moved some heavy elements' by next to nothing, and Bi's in Bi₂Se₃ by over half.", "The line was fitted to shifts from −1.47 to +2.45 mm/s, so one outside that range may be further off."], "structure": {"cell": {"a": 4.28, "c": 20.334}, "sites": [["Au", "3a", 0, 0, 0], ["Sn", "3a", 0, 0, 0.3992], ["Sn", "3a", 0, 0, 0.5976], ["Bi", "3a", 0, 0, 0.8348]], "relaxed_in": "r²SCAN+rVV10", "starting_structure": "a calculated one from the Alexandria database"}, "values": {"sites": {"Au": {"isomer_shift_mm_per_s": null, "quadrupole_splitting_mm_per_s": 0.75, "Vzz_1e21_V_per_m2": 7.09, "asymmetry": 0, "Vzz_axis": "along c"}}}, "ground_state": {"method": "r²SCAN+rVV10", "program": "dft", "energy_above_hull_meV_per_atom": 103, "magnetic_order": "none"}, "notes_on_the_results": {"notes": ["The parameters are for atoms at rest. Velocities are for the γ ray of 77.3 keV. The splitting has the sign of eQVzz, for the ground level's tabulated quadrupole moment Q of +547 mb (Stone, IAEA, INDC(NDS)-0833, 2021).", "At Au the isomer shift comes out as +4.22 mm/s.", "By Löwdin's projections in the DFT code, Au's d orbitals hold 9.62 electrons, and dxy + dx²−y² − (dxz + dyz)/2 − dz² is −0.04, with z along the axis of Vzz. These counts move charge from anions to cations, so they compare only between sites with like neighbours, and to about 0.03 electron. A positive imbalance makes Vzz more positive, but uneven p orbitals, which aren't counted, often outweigh it.", "The isomer shift is against a source in Pt, from the density at the nucleus by a straight line that is fitted to the measured shifts of 12 sites. It misses those by nearly a fifth of their range, so the shift isn't given as a value."]}, "run_times": {"this_property": ["r²SCAN+rVV10 single point with electric field gradients (4 atoms, 10,584 k-points): 4.2 min on 4 vCPUs (Intel Xeon).", "r²SCAN+rVV10 single point with electric field gradients on a coarser k-mesh as a check (4 atoms, 4,000 k-points): 2.0 min on 4 vCPUs (Intel Xeon).", "r²SCAN+rVV10 single point (4 atoms, 2,048 k-points): 55 s on 4 vCPUs (Intel Xeon).", "Together these used 29 vCPU-minutes."]}}